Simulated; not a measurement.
{"material": "amorphous SiO₂/largely crystalline HfO₂ with an oxide layer of 75% B and 25% Ti", "family": "dipole layers between amorphous silica and largely crystalline hafnia", "design": {"dopant": "B", "codopant": "Ti", "share": 25}, "added_cations_1e14_per_cm2": {"B": 5.44, "Ti": 1.81}, "method": "Learned potentials made this structure. NEP89 quenched the two films, and PET-MAD relaxed them, and then, with every mass set to 25 u, melted the middle of the stack at 5000 K, held it at 3200 K for 4.5 ps, cooled it to 1400 K in 9 ps and then to 100 K, and relaxed it. r²SCAN at 500 eV (PAW, Γ point, dipole correction) then relaxed it for up to 12 steps, towards 0.12 eV/Å. Atoms tagged 0 stayed where the potentials put them, and those tagged 2 moved as one body. The undoped stacks' and crystalline oxides' values were calculated beforehand in the DFT code, with the same PAW files. A threshold shift is the vacuum step of a blank, which is the same stack with a layer of HfO₂, less this stack's.", "check_against_measurements": "This method missed its check: for six elements, differences between mean shifts were 0.32 V off, where 0.25 was allowed and predicting no change gives 0.44. That supports a large change's direction, and not its size. The other quantities are unchecked. No measured shift was compared for B. Measured with Ti alone, in other stacks: about +0.25 V for 1 nm of its oxide (Maeng et al., Applied Physics Letters 96, 082905, 2010).", "limits": "There is no silicon channel, gate metal or fixed charge, and the layer was put at the interface by hand. The potentials have no explicit long-range electrostatics. PET-MAD's energies favour large dipoles more than r²SCAN's do, so it probably exaggerates differences between layers. The slab's free faces can set its gap. The melt's height is fixed by an assumed volume for each oxide, which the added thickness mostly repeats.", "note": "This is one small glass. Its step scatters from glass to glass by 0.6 to 1.2 V, depending on the layer, so only the mean of many is a prediction. A state's shares are as the DFT code divides it among the atoms, and another division would give other shares.", "zero_of_the_shifts": "The blank only adds HfO₂ to HfO₂, which should shift nothing, yet its vacuum step lies 0.26 ± 0.05 V from that of the stack with no layer, for an unknown cause. So the zero of these shifts is unsure by about that much, and those from the blank were mostly more negative than the measured ones. This layer's mean shift is negative from the blank and positive from the stack with no layer, so the calculation doesn't show which way it moves a threshold.", "threshold_shift_of_all_cells_V": {"mean": -0.088, "standard_error": 0.072, "cells": 128, "mean_from_the_stack_with_no_layer": 0.177}, "r2SCAN": {"vacuum_step_hafnia_less_silica_eV": -0.799, "slab_gap_eV": 3.069, "highest_filled_state_shares": {"O": 0.94, "Si": 0.0, "Hf": 0.04, "Ti": 0.0, "B": 0.01}, "lowest_empty_state_shares": {"O": 0.2, "Si": 0.01, "Hf": 0.01, "Ti": 0.78, "B": 0.01}, "threshold_shift_V": -0.167, "largest_force_left_eV_per_angstrom": 0.113, "dopants": {"B": {"effective_coordination_number": 3.09, "oxygen_bond_angstrom": 1.381, "share_of_its_oxygens_on_Si": 0.33, "share_of_its_oxygens_on_Hf": 0.56}, "Ti": {"effective_coordination_number": 4.34, "oxygen_bond_angstrom": 1.878, "share_of_its_oxygens_on_Si": 0.22, "share_of_its_oxygens_on_Hf": 0.78}}, "Si_O_Si_bridges": 41, "oxygens_on_one_Si": 14, "O_O_bonds": 0}, "HSE06_on_that_structure": {"vacuum_step_hafnia_less_silica_eV": -0.888, "slab_gap_eV": 4.342}, "structure_from_the_learned_potentials": {"cell_angstrom": [10.5, 10.5, 29.0], "elements": "O Si Si Si O O O Si O O O O O O O Si O O Si Si O O Si O O Si O O Si O Si O Si O Si O O O Si O O O O O Si Si O O O Si O O O O Si O O Si O O O O O Si O Si O Si Si Si O O O O Hf O O O Hf Hf O Hf O Hf Hf O O Hf O O O O Hf O O O O Hf Hf O O O Hf O O Hf O O O O Hf O Hf Hf O O Hf Hf Hf O O O O O O O O O Hf O O Hf Hf Hf Hf O O O O Hf O O O O Ti O O O Ti B O B O O O O B B O O O O B O B", "tags": "000101011001010100111011011100010111100000010000100101010111101011000101121212111112222212121112122222221121222112121211212212111121221211222111111111111111111111111", "positions_angstrom": [[7.743, 0.365, 5.764], [9.655, 6.299, 8.383], [7.18, 1.645, 6.639], [7.013, 9.309, 11.825], [1.966, 5.513, 5.966], [2.671, 4.004, 9.853], [10.245, 7.582, 7.598], [3.303, 8.545, 9.964], [2.098, 0.771, 11.209], [6.762, 8.245, 5.569], [7.498, 1.3, 8.217], [10.153, 0.017, 10.758], [8.402, 5.485, 7.732], [6.102, 10.306, 12.739], [0.429, 5.288, 8.304], [9.922, 10.17, 12.333], [3.124, 0.401, 6.99], [3.268, 7.054, 7.728], [2.006, 8.464, 12.637], [0.57, 3.604, 11.922], [8.045, 6.981, 14.158], [9.973, 4.476, 6.012], [6.973, 6.482, 13.022], [6.539, 7.776, 12.065], [5.882, 6.712, 7.557], [9.334, 6.1, 11.459], [0.636, 9.265, 12.856], [7.106, 9.889, 10.304], [1.796, 0.036, 7.86], [5.55, 1.588, 6.44], [4.544, 6.226, 8.315], [2.222, 7.212, 13.608], [3.195, 3.532, 8.407], [9.3, 6.695, 9.931], [2.683, 6.153, 14.742], [8.318, 5.672, 17.912], [3.976, 6.817, 15.522], [1.057, 1.199, 8.755], [6.973, 10.341, 8.766], [4.412, 6.795, 5.43], [4.245, 4.676, 7.932], [9.366, 8.758, 5.578], [4.045, 2.17, 8.515], [2.215, 3.68, 12.11], [7.913, 9.271, 6.158], [8.308, 4.665, 6.335], [7.144, 5.593, 5.531], [2.264, 9.379, 8.906], [0.06, 3.261, 13.416], [2.872, 6.86, 6.15], [5.365, 10.351, 8.408], [4.357, 7.232, 9.708], [7.734, 9.245, 7.807], [4.134, 9.763, 10.742], [6.051, 6.814, 5.945], [0.209, 2.535, 10.793], [7.751, 3.126, 6.309], [6.136, 10.21, 14.376], [2.249, 8.005, 11.105], [3.126, 9.595, 13.089], [9.919, 1.003, 13.238], [1.903, 3.441, 7.395], [9.881, 7.063, 12.669], [0.908, 4.65, 6.872], [10.478, 4.973, 11.405], [3.461, 0.211, 11.912], [0.64, 10.018, 6.889], [0.274, 8.526, 6.398], [4.538, 0.976, 7.557], [0.778, 1.105, 10.343], [1.712, 7.989, 5.76], [8.512, 9.424, 12.451], [0.76, 4.095, 19.853], [2.196, 5.795, 21.749], [4.817, 5.673, 19.424], [10.169, 2.3, 21.542], [2.883, 6.225, 18.733], [2.197, 9.296, 21.752], [4.177, 1.966, 19.422], [4.208, 8.856, 15.801], [4.816, 0.306, 15.247], [9.312, 9.34, 19.576], [0.284, 3.425, 17.267], [3.662, 9.294, 23.149], [6.327, 0.551, 22.047], [7.442, 2.303, 21.75], [4.914, 5.801, 21.565], [6.327, 7.549, 22.048], [5.681, 5.54, 17.642], [4.957, 0.548, 23.522], [1.498, 6.091, 15.819], [7.772, 4.051, 23.566], [10.158, 2.33, 19.346], [3.61, 3.938, 19.489], [0.636, 6.276, 18.179], [7.439, 9.301, 21.752], [2.162, 9.129, 16.542], [3.662, 2.294, 23.149], [8.919, 2.3, 23.13], [10.211, 7.55, 23.497], [7.771, 0.552, 23.565], [10.168, 5.799, 21.542], [3.661, 5.795, 23.147], [4.914, 9.3, 21.566], [1.327, 7.624, 19.973], [9.6, 5.66, 19.462], [2.514, 7.544, 23.565], [10.48, 1.912, 15.336], [2.514, 4.045, 23.565], [4.958, 7.546, 23.522], [1.082, 0.545, 22.03], [0.015, 1.167, 17.541], [0.623, 7.777, 16.513], [1.082, 4.044, 22.027], [3.516, 10.437, 19.269], [2.514, 0.544, 23.57], [1.716, 0.047, 18.25], [8.919, 5.798, 23.13], [2.157, 4.172, 18.011], [6.212, 4.228, 19.813], [10.212, 4.046, 23.498], [5.788, 7.475, 19.932], [10.21, 0.549, 23.498], [4.958, 4.048, 23.523], [0.053, 9.073, 18.024], [4.915, 2.301, 21.566], [6.081, 0.783, 19.864], [8.88, 7.472, 19.859], [5.406, 9.334, 19.325], [7.394, 9.75, 18.697], [2.197, 2.293, 21.751], [6.184, 1.832, 16.225], [1.082, 7.546, 22.027], [8.918, 9.299, 23.13], [5.163, 4.942, 15.678], [7.441, 5.8, 21.75], [4.814, 1.876, 17.637], [5.893, 5.652, 13.85], [7.772, 7.549, 23.564], [6.327, 4.05, 22.048], [10.167, 9.299, 21.542], [7.394, 1.664, 17.882], [0.681, 0.416, 19.919], [5.195, 3.054, 14.641], [4.087, 3.291, 13.232], [10.02, 7.914, 14.949], [4.424, 4.061, 11.557], [2.241, 2.057, 18.467], [7.25, 4.294, 18.141], [3.151, 3.962, 11.109], [6.832, 3.769, 16.363], [10.302, 2.053, 14.004], [8.73, 3.744, 19.377], [3.513, 4.233, 16.665], [5.92, 8.659, 14.77], [3.305, 4.776, 14.179], [9.322, 7.334, 13.915], [1.679, 6.764, 19.044], [4.031, 1.55, 12.613], [7.284, 0.632, 15.019], [8.641, 0.884, 19.744], [7.866, 5.593, 11.934], [7.431, 0.74, 18.953], [4.866, 8.762, 17.56], [0.095, 2.217, 16.645]]}, "structure_after_r2SCAN": {"cell_angstrom": [10.5, 10.5, 29.0], "elements": "O Si Si Si O O O Si O O O O O O O Si O O Si Si O O Si O O Si O O Si O Si O Si O Si O O O Si O O O O O Si Si O O O Si O O O O Si O O Si O O O O O Si O Si O Si Si Si O O O O Hf O O O Hf Hf O Hf O Hf Hf O O Hf O O O O Hf O O O O Hf Hf O O O Hf O O Hf O O O O Hf O Hf Hf O O Hf Hf Hf O O O O O O O O O Hf O O Hf Hf Hf Hf O O O O Hf O O O O Ti O O O Ti B O B O O O O B B O O O O B O B", "tags": "000101011001010100111011011100010111100000010000100101010111101011000101121212111112222212121112122222221121222112121211212212111121221211222111111111111111111111111", "positions_angstrom": [[7.743, 0.365, 5.764], [9.655, 6.299, 8.383], [7.18, 1.645, 6.639], [6.98, 9.252, 11.784], [1.966, 5.513, 5.966], [2.623, 3.998, 9.83], [10.245, 7.582, 7.598], [3.284, 8.508, 9.943], [2.033, 0.687, 11.216], [6.762, 8.245, 5.569], [7.498, 1.3, 8.217], [10.116, -0.085, 10.678], [8.402, 5.485, 7.732], [6.092, 10.258, 12.698], [0.429, 5.288, 8.304], [9.872, 10.086, 12.259], [3.124, 0.401, 6.99], [3.268, 7.054, 7.728], [1.935, 8.36, 12.571], [0.486, 3.531, 11.88], [7.982, 6.921, 14.082], [9.973, 4.476, 6.012], [6.914, 6.433, 12.941], [6.48, 7.725, 11.986], [5.882, 6.712, 7.557], [9.296, 6.043, 11.416], [0.59, 9.196, 12.794], [7.096, 9.877, 10.289], [1.796, 0.036, 7.86], [5.55, 1.588, 6.44], [4.544, 6.226, 8.315], [2.113, 7.066, 13.484], [3.195, 3.532, 8.407], [9.289, 6.695, 9.917], [2.614, 6.065, 14.65], [8.264, 5.644, 17.783], [3.914, 6.762, 15.379], [1.057, 1.199, 8.755], [6.973, 10.341, 8.766], [4.412, 6.795, 5.43], [4.245, 4.676, 7.932], [9.366, 8.758, 5.578], [4.045, 2.17, 8.515], [2.13, 3.583, 12.065], [7.913, 9.271, 6.158], [8.308, 4.665, 6.335], [7.144, 5.593, 5.531], [2.264, 9.379, 8.906], [-0.049, 3.208, 13.368], [2.872, 6.86, 6.15], [5.365, 10.351, 8.408], [4.357, 7.208, 9.703], [7.734, 9.245, 7.807], [4.104, 9.713, 10.742], [6.051, 6.814, 5.945], [0.123, 2.446, 10.773], [7.751, 3.126, 6.309], [6.138, 10.124, 14.33], [2.2, 7.942, 11.034], [3.072, 9.464, 13.068], [9.841, 0.945, 13.114], [1.903, 3.441, 7.395], [9.854, 6.976, 12.634], [0.908, 4.65, 6.872], [10.417, 4.897, 11.331], [3.393, 0.119, 11.916], [0.64, 10.018, 6.889], [0.274, 8.526, 6.398], [4.538, 0.976, 7.557], [0.732, 1.033, 10.326], [1.712, 7.989, 5.76], [8.482, 9.312, 12.401], [0.697, 4.039, 19.703], [2.137, 5.753, 21.605], [4.748, 5.625, 19.289], [10.11, 2.258, 21.399], [2.834, 6.179, 18.587], [2.138, 9.254, 21.608], [4.141, 1.936, 19.277], [4.142, 8.799, 15.659], [4.816, 0.246, 15.169], [9.257, 9.293, 19.44], [0.216, 3.373, 17.108], [3.603, 9.252, 23.006], [6.268, 0.509, 21.904], [7.383, 2.26, 21.606], [4.855, 5.758, 21.421], [6.268, 7.507, 21.904], [5.634, 5.508, 17.515], [4.898, 0.506, 23.378], [1.444, 6.026, 15.74], [7.713, 4.009, 23.422], [10.059, 2.278, 19.238], [3.544, 3.891, 19.342], [0.58, 6.239, 18.069], [7.38, 9.259, 21.609], [2.115, 9.089, 16.401], [3.603, 2.252, 23.006], [8.86, 2.258, 22.986], [10.152, 7.508, 23.353], [7.712, 0.51, 23.421], [10.108, 5.757, 21.398], [3.602, 5.752, 23.003], [4.855, 9.258, 21.422], [1.324, 7.608, 19.833], [9.545, 5.618, 19.332], [2.455, 7.502, 23.422], [10.308, 1.796, 15.245], [2.455, 4.003, 23.421], [4.898, 7.504, 23.379], [1.023, 0.503, 21.886], [-0.051, 1.118, 17.449], [0.58, 7.743, 16.416], [1.023, 4.002, 21.884], [3.479, 10.408, 19.132], [2.455, 0.502, 23.426], [1.678, 0.017, 18.128], [8.86, 5.756, 22.986], [2.091, 4.115, 17.865], [6.144, 4.179, 19.677], [10.153, 4.004, 23.354], [5.716, 7.427, 19.785], [10.15, 0.507, 23.354], [4.898, 4.006, 23.38], [0.012, 9.03, 17.907], [4.856, 2.259, 21.423], [6.042, 0.744, 19.722], [8.84, 7.429, 19.724], [5.356, 9.28, 19.174], [7.338, 9.696, 18.56], [2.138, 2.251, 21.608], [6.196, 1.784, 16.121], [1.022, 7.504, 21.884], [8.859, 9.257, 22.986], [5.123, 4.901, 15.583], [7.382, 5.758, 21.607], [4.815, 1.855, 17.51], [5.826, 5.59, 13.739], [7.713, 7.507, 23.42], [6.268, 4.008, 21.904], [10.108, 9.257, 21.399], [7.383, 1.607, 17.77], [0.647, 0.387, 19.788], [5.183, 3.002, 14.553], [4.024, 3.19, 13.202], [9.954, 7.87, 14.878], [4.358, 3.935, 11.522], [2.224, 2.009, 18.264], [7.199, 4.267, 18.016], [3.079, 3.883, 11.088], [6.813, 3.733, 16.247], [10.184, 1.981, 13.916], [8.658, 3.71, 19.257], [3.474, 4.192, 16.546], [5.889, 8.575, 14.693], [3.24, 4.688, 14.088], [9.264, 7.271, 13.857], [1.638, 6.724, 18.911], [3.964, 1.435, 12.637], [7.295, 0.53, 14.968], [8.577, 0.821, 19.656], [7.819, 5.544, 11.861], [7.374, 0.686, 18.848], [4.775, 8.711, 17.426], [-0.006, 2.152, 16.535]]}, "run_times": ["melt and quench of 2 cells with the learned potential PET-MAD, 64 runs (165 atoms): 2,406 to 5,073 s each on 4 vCPUs (AMD EPYC, Intel Xeon).", "r²SCAN relaxation, 128 runs (165 atoms): 118 to 1,093 s each on 16 vCPUs (AMD EPYC, Intel Xeon).", "HSE06 single point, 4 runs (165 atoms): 463 to 652 s each on 16 vCPUs (AMD EPYC, Intel Xeon)."]}